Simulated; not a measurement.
{"formula": "CsErCdTe3", "space_group": "Cmcm", "property": "point defect", "of": {"defect": "Cs vacancy"}, "method": {"name": "DD-RSH-CAM supercell at one k-point, with the atoms held where r²SCAN+rVV10 left them after a search in PBEsol, and corrected for its size", "program": "VASP 6.6.1, with our DFT code for the band gap and the permittivities, and pydefect 0.10.1 for the correction"}, "notes": ["Charges from +1 to −1 were calculated, in a supercell of 48 atoms whose images lie 10.7 Å apart. There, at one mean-value k-point, away from Γ, VASP relaxed five defect structures with PBEsol, and then, with r²SCAN+rVV10, the best at each charge that the defect held. A relaxation stops, often at its first step in the second functional, once it is predicted to gain under 4 meV more in the first or 8 meV in the second, and that gain is counted. One that runs out of steps may have up to 50 meV left. The size correction (after Kumagai and Oba) uses a static permittivity of 7.3 to 14.3 by axis.", "A shallow level's depth isn't the hybrid's own, since the model takes its mass and permittivity from the study in r²SCAN.", "The remaining notes are on the crystal's structure and ground state.", "Er is calculated as trivalent, with its 4f electrons held in the core, so their moment and levels are left out. Its PAW file is pslibrary's, regenerated with an added f projector that was set by agreement with VASP.", "The gap in r²SCAN+rVV10 is typically 20 to 30% too narrow, by our tests.", "With spin–orbit coupling a gap in r²SCAN+rVV10 is usually too narrow, so it needn't be nearer the real one than the gap without.", "The ground state's values with spin–orbit coupling are our DFT code's without it, plus the changes that VASP finds in r²SCAN, since our DFT code can't add it with our PAW files that hold 4f electrons in the core."], "caution": "Some of these results are doubtful; see the notes after them.", "structure": {"cell": {"a": 4.465, "b": 16.732, "c": 11.707}, "sites": [["Cs", "4c", 0, 0.2511, 0.25], ["Er", "4a", 0, 0, 0], ["Cd", "4c", 0, 0.5416, 0.25], ["Te", "4c", 0, 0.9362, 0.25], ["Te", "8f", 0, 0.3762, 0.5435]], "relaxed_in": "r²SCAN+rVV10", "starting_structure": "a measured one from the Crystallography Open Database"}, "values": {"host_band_gap_eV": 2.55, "stable_charges": [0, -1], "transition_levels": [{"charges": "0/-1", "above_valence_band_eV": 0.05, "below_conduction_band_eV": 2.51, "kind": "shallow acceptor"}]}, "ground_state": {"method": "r²SCAN+rVV10", "program": "our DFT code", "energy_above_hull_meV_per_atom": 0, "magnetic_order_without_4f_moments": "none"}, "notes_on_the_results": {"notes": ["VASP then ran DD-RSH-CAM on two of the defect's structures and on the perfect cell, with the atoms held. Those are the states that were stable in r²SCAN or might become so, and the hybrid hasn't tested any other charge. The valence-band top is the perfect cell's highest level, moved by r²SCAN's step from its k-point to the true top, and the gap of 2.6 eV is DD-RSH-CAM's by our DFT code. These values leave out spin–orbit coupling, which narrows the ground state's gap by 0.26 eV. The 4f electrons of Er are held in the core, so any band edge, level or trapping that they would bring is left out. DD-RSH-CAM's share of exact exchange falls from 100% at short range to 16% at long range, which is the inverse of the crystal's electronic permittivity, and is half way between at 0.4 Å.", "As the Fermi level rises through the gap, the defect's charge goes from 0 to −1. (0/−1) is shallow: no deeper state of its hole was found, and a hydrogen-like model with a calculated band mass of 0.43 free-electron masses binds it by roughly 0.046 eV. No positive state was found to be stable in the gap.", "Counting from the valence-band top, the study from r²SCAN+rVV10's energies, in HSE06's gap of 2.2 eV, has (0/−1) shallow, about 0.046 eV from the valence-band top by a hydrogen-like model.", "At a charge of −1, its 8 nearest Te (at first 3.82 to 4.02 Å away) move by under 0.05 Å on average, its 2 nearest Cd (at first 4.16 Å away) move about 0.05 Å inwards, and its 2 nearest Cs (at first 4.46 Å away) move about 0.15 Å inwards.", "In DD-RSH-CAM some of the charge is in a band at a charge of 0, so that state is left out.", "These further numbers aren't settled. A state at a charge of 0 isn't counted, since some of the charge is in a band. If it is counted, then by DD-RSH-CAM's own states, at 0 and −1, (0/−1) lies 0.24 eV above the valence-band top. The energy of so spread a hole depends on the cell. At its one k-point, the perfect crystal's highest filled level lies 0.16 eV below the valence-band top, and the hole gains up to 0.25 eV by exchange with itself.", "The remaining notes are on the crystal's structure and ground state.", "The ground state's band edges weren't searched for again with spin–orbit coupling, so its gap with that may be too wide."], "on_the_method": {"known_error": "This sort of defect wasn't checked systematically, but donors' levels deeper than 0.1 eV were 0.4 eV from measured ones on average, and anion vacancies' 0.2 eV."}}, "run_times": {"this_property": ["Our DFT code, r²SCAN DFPT permittivity and Born charges with their ground state (12 atoms, 48 k-points, 256-point k-mesh for the field's response in a reduced basis): 3.3 min on 16 vCPUs (AMD EPYC).", "Our DFT code, RPA@r²SCAN dielectric matrix at one q-point with its ground state (12 atoms, 3 k-points, 1,824 empty bands, 150 eV screening cutoff): 2.1 min on 16 vCPUs (Intel Xeon).", "Our DFT code, DD-RSH-CAM single point (12 atoms, 24 k-points): 4.5 min on 16 vCPUs (Intel Xeon).", "Our DFT code, DD-RSH-CAM's screened stand-in single point with band energies (12 atoms, 24 k-points, bands at 1 k-point): 2.8 min on 16 vCPUs (AMD EPYC).", "Our DFT code, r²SCAN single point, 2 runs (12 atoms): 7 s (24 k-points) and 13 s (120 k-points) on 4 vCPUs (AMD EPYC).", "Our DFT code, r²SCAN single point with band energies (12 atoms, 24 k-points, bands at 48 k-points): 9 s on 16 vCPUs (AMD EPYC).", "Our DFT code, r²SCAN single point with band energies, 2 runs (12 atoms): 7 s (24 k-points, bands at 8 k-points) and 11 s (81 k-points, bands at 4 k-points) on 4 vCPUs (AMD EPYC).", "Our DFT code, HSE06 single point with band energies (12 atoms, 24 k-points, bands at 1 k-point): 2.1 min on 16 vCPUs (Intel Xeon).", "Our DFT code, r²SCAN DFPT Γ-point phonons, permittivity and Born charges with their ground state (12 atoms, 48 k-points, 256-point k-mesh for the field's response in a reduced basis): 13 min on 16 vCPUs (Intel Xeon).", "pydefect, finite-size charge corrections, 5 runs: 3 s each on 4 vCPUs (AMD EPYC), summing to 15 s.", "Its runs, timed or not, include those on the perfect crystal, and the semilocal search for the defect's structures."]}}